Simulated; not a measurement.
{"formula": "Ag2Zn2Ga7", "space_group": "C2/c", "property": "relaxed structure and formation energy", "method": {"name": "r²SCAN", "program": "dft", "known_error": "On alloys and other crystals with few anions or none in our tests, it missed measured formation enthalpies by 0.05 eV per atom and volumes by 1.5% on average. Its competing phases and elements may have used any of our builds. Put on one zero, their energies agreed within 0.13 meV per atom in nine of ten, but about one magnetic run in fifty ended in another state."}, "notes": ["The hull is built from a list of measured and predicted phases of these elements, in the same method. Most of those were relaxed by a learned potential and then loosely by DFT, which in a few left the potential's cell as it was.", "In our tests the cohesive energies of 22 transition metals missed by 0.4 eV per atom on average, and a compound carries its elements' errors in proportion.", "The states at the Fermi level are averaged over about 0.1 eV.", "A label such as Ga1 counts that element's sites, in the structure's order.", "The formation energy is relative to fcc Ag, hcp Zn and α-Ga.", "Our list of phases has no other structure of this formula, so none was compared."], "caution": "Some of these results are doubtful; see the notes after them.", "structure": {"cell": {"a": 6.633, "b": 11.451, "c": 10.812, "beta": 103.9}, "sites": [["Ag", "8f", 0.1285, 0.1756, 0.1662], ["Zn", "8f", 0.1093, 0.3403, 0.9814], ["Ga", "4e", 0, 0.572, 0.25], ["Ga", "8f", -0.0152, 0.1247, 0.624], ["Ga", "8f", 0.1276, 0.3654, 0.3609], ["Ga", "8f", 0.2588, 0.4387, 0.5978]], "relaxed_in": "r²SCAN", "before_relaxation": {"source": "a calculated one from the Alexandria database", "space_group": "C2/c", "cell": {"a": 7.152, "b": 10.277, "c": 11.386, "beta": 102.05}, "sites": [["Ag", "8f", 0.1073, 0.1517, 0.1538], ["Zn", "8f", 0.132, 0.3535, 0.9943], ["Ga", "4e", 0, 0.6653, 0.25], ["Ga", "8f", 0.0121, 0.1173, 0.609], ["Ga", "8f", 0.1117, 0.3908, 0.3586], ["Ga", "8f", 0.2376, 0.4265, 0.6107]]}}, "values": {"formation_energy_eV_per_atom": 0.072, "energy_above_hull_meV_per_atom": 90, "cohesive_energy_eV_per_atom": 2.52, "band_gap_eV": 0.0, "states_at_fermi_level_per_eV_per_atom": 0.29, "unenhanced_sommerfeld_coefficient_mJ_per_K2_per_mol_of_atoms": 0.69, "density_g_per_cm3": 6.95, "volume_Å3_per_atom": 18.12, "magnetic_order": "none", "dimensions_of_bonding": 3, "is_polar": false, "nearest_neighbours_Å": {"Ga–Ga": 2.54, "Zn–Ga": 2.6, "Ag–Zn": 2.63}, "neighbours": {"Ag": "2 Zn at 2.63 and 2.73 Å, 7 Ga at 2.69 to 3.40 Å and 1 Ag at 2.77 Å", "Zn": "6 Ga at 2.60 to 2.89 Å, 2 Ag at 2.63 and 2.73 Å and 1 Zn at 2.75 Å", "Ga1": "2 Zn at 2.63 Å, 4 Ga (2 at 2.65 and 2 at 2.70 Å) and 2 Ag at 2.69 Å", "Ga2": "4 Ga (3 at 2.54 to 2.68 and 1 at 3.34 Å), 2 Zn at 2.63 and 2.73 Å and 2 Ag at 3.10 and 3.40 Å", "Ga3": "4 Ga at 2.54 to 2.70 Å, 1 Zn at 2.60 Å and 2 Ag at 2.73 and 3.03 Å", "Ga4": "4 Ga (3 at 2.58 to 2.65 and 1 at 3.34 Å), 2 Zn at 2.64 and 2.89 Å and 2 Ag at 2.72 and 2.80 Å"}, "lowest_mixture_of_other_formulas": [{"formula": "Ga", "share_of_atoms": 0.628}, {"formula": "Ag6Zn7", "space_group": "R-3m", "share_of_atoms": 0.322, "formation_energy_eV_per_atom": -0.052, "structure_is_from": "Alexandria"}, {"formula": "Ag4ZnGa", "space_group": "Pnma", "share_of_atoms": 0.05, "formation_energy_eV_per_atom": -0.036, "structure_is_from": "Alexandria"}], "energy_above_that_mixture_meV_per_atom": 90}, "notes_on_the_results": {"notes": ["DFT reaches this structure both by itself and after a learned potential has taken the relaxation's first steps. No distortion of lower symmetry was looked for, except any that an order of spins or orbitals brings, so the crystal may be unstable against one.", "The crystal's relaxation moved far from the starting structure.", "No lower state came from starting with parallel spins."]}, "run_times": {"relaxation_and_ground_state": ["The learned potential PET-MAD, first guess at the structure, which DFT may not use (22 atoms): 11 s on 4 vCPUs (Intel Xeon).", "r²SCAN single point, 2 runs (22 atoms, 24 k-points, spin-polarised): 25 to 41 s each on 4 vCPUs (Intel Xeon).", "r²SCAN single point, 4 runs (22 atoms): from 9 s (81 k-points, light settings) to 37 s (288 k-points) on 16 vCPUs (Intel Xeon), summing to 88 s.", "r²SCAN relaxation, 4 runs (22 atoms): from 17 s (45 k-points, 2 steps) to 91 s (288 k-points, 5 steps) on 16 vCPUs (Intel Xeon), summing to 3.1 min.", "r²SCAN single point with band energies (22 atoms, 135 k-points, bands at 180 k-points): 74 s on 16 vCPUs (Intel Xeon).", "Together these used 98 vCPU-minutes."]}}